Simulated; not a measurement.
{"formula": "Cs2Ni3Se4", "space_group": "Fmmm", "property": "orbital make-up of the electronic states", "method": {"name": "r²SCAN+rVV10, with Löwdin's projections of the states", "program": "our DFT code", "known_error": "In our tests on 61 crystals, our DFT code and VASP agreed within 0.05 eV on a centre and 1 point on a share nine times in ten, but another choice of orbitals often changes a share by 10 to 60% of itself, and typically moves a centre by 0.1 eV, or by 0.3 for an early metal's d and 0.7 for a metal's p."}, "notes": ["Our DFT code projects the states on free atoms' orbitals, made orthogonal by Löwdin's method, and our own script averages over energy, so counts and shares are approximate.", "A shell's centre is the mean energy of the middle 80% of its filled states, over all its element's atoms, and its marks are the means around their 10% and 90% points. Its count includes its share of the bonds, so a formally empty shell has one too.", "Energies are from the valence-band top, and states are counted down to −12 eV, or −17 for Cs 5p and Se 4p. A shell may have gaps between its marks, so its centre is a mean and needn't be a level. Weight in a distant band can pull a mark far out, and the centre too.", "The shares of the highest filled and the lowest empty state are means over any states that are degenerate with them. Those within 0.3 eV can differ, since a flatter band nearby can outweigh that state.", "The rest of the states lies in shells that aren't named, such as most elements' outer s, or in no orbital, as between the atoms. Most metals' empty p shells aren't projected on, so their neighbours' counts and shares take in part of that weight.", "The empty d shell of Cs isn't projected on, so the other atoms' shares take in part of that weight.", "These states are calculated without spin–orbit coupling, which would split Cs 5p and Se 4p."], "caution": "The crystal's structure or ground state is in some doubt; see the notes after the results.", "values": {"filled_shells": {"Cs 5p": {"electrons_per_atom": 6.0, "centre_eV": -9.09, "lower_mark_eV": -9.4, "upper_mark_eV": -8.6}, "Ni 3d": {"electrons_per_atom": 8.8, "centre_eV": -1.44, "lower_mark_eV": -3.6, "upper_mark_eV": -0.4}, "Se 4p": {"electrons_per_atom": 4.7, "centre_eV": -3.46, "lower_mark_eV": -5.4, "upper_mark_eV": -1.1}}, "shares_within_0.3_eV_of_the_valence_band_top_percent": {"Ni 3d": 68, "Se 4p": 30, "the rest": 3}, "shares_within_0.3_eV_of_the_conduction_band_bottom_percent": {"Ni 3d": 46, "Se 4p": 42, "the rest": 12}, "shares_of_the_highest_filled_state_percent": {"Se 4p": 50, "Ni 3d": 50, "the rest": 1}, "shares_of_the_lowest_empty_state_percent": {"Ni 3d": 47, "Se 4p": 36, "the rest": 16}}, "structure": {"cell": {"a": 6.156, "b": 10.51, "c": 14.463}, "sites": [["Cs", "8i", 0, 0, 0.34], ["Ni", "4a", 0, 0, 0], ["Ni", "8e", 0.25, 0.25, 0], ["Se", "16m", 0, 0.1676, 0.1046]], "relaxed_in": "r²SCAN+rVV10", "starting_structure": "a calculated one from the Materials Project"}, "ground_state": {"method": "r²SCAN+rVV10", "program": "our DFT code", "energy_above_hull_meV_per_atom": 0, "magnetic_order": "none"}, "notes_on_the_results": {"notes": ["The highest energy at which Cs 5p holds most of the states is −8.70 eV, and the next band begins 2.90 eV above that.", "The remaining notes are on the crystal's structure and ground state.", "At its size, the gap in r²SCAN+rVV10 is typically 20 to 40% too narrow, by our tests, and can be under half the real one."]}, "run_times": {"this_property": ["Our DFT code, r²SCAN+rVV10 single point with density of states (9 atoms, 6×6×6 k-mesh, 11×11×11 k-mesh for the density of states): 30 s on 16 vCPUs (AMD EPYC)."]}}